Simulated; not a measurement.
{"step": "Al(CH3CH(CH2)CH3)3* + CuI* → Al(CH3CH(CH2)CH3)3I* + Cu*", "abbreviations": {"CH3CH(CH2)CH3": "isobutyl, C4H9"}, "face": "θ-CuAl₂(101)", "about": "Part of a network of reactions for the thermal atomic layer deposition of CuAl2 on itself. The slab was cut from the crystal at rev-vdW-DF2's lattice (a = 6.044, c = 4.870 Å), and is 6.3 Å thick, with its lowest 42% of atoms held and Al and Cu outermost. In rev-vdW-DF2 its surface energy is 20% above that of the lowest face that was tried, (001), at chemical potentials midway between those of the film's equilibria with its two neighbouring solids. In rev-vdW-DF2's tests of this slab with Cl, CO and an adatom, a finer k-mesh than the energies' moved an energy of adsorption by up to 0.03 eV (2.5%), a wider cell (where the site was the same) by 0.01 eV (1.1%), and more held layers by 0.11 eV (10.4%), where the percentages are of those energies' mean size. By rev-vdW-DF2's static energies this ending would take up more Al even at the film's Al-poor limit, so a lone fragment here binds to a face that would probably be partly covered. The film is taken to be this form of the crystal, though it may grow in another, or be amorphous.", "method": "Plane-wave PAW DFT in our DFT code. rev-vdW-DF2 made the structures and vibrations, from starts that learned potentials proposed, and r²SCAN+rVV10, optB88-vdW and RPBE are single points on those structures. optB88-vdW is close kin to rev-vdW-DF2, so their agreement shows little, and RPBE has no dispersion, so it binds large fragments too weakly. A star marks what is adsorbed. Each fragment is alone in its cell on a clean face, where a film that grows is crowded and rough. Energies are electronic, with no zero-point energy unless they say so. The slab is Al64Cu32, with its lowest 40 atoms held, in a cell of 1.88 nm² by 27.5 Å, with a dipole correction. Its k-mesh is 2×2 shifted for structures and 2×2 shifted for energies, which are extrapolated from a Gaussian smearing of 0.2 eV. Each energy had a search for lower electronic states. rev-vdW-DF2's also tested for a magnet, and the other methods have spin only where it found one. Wavenumbers are with the slab held still, so by the reduced mass the stretch of a bond to one of its atoms is too low, by up to about half where that atom is much the lighter. Reactants and products are each at their lowest found, and apart, from runs that aren't among those timed here. For a metal complex that any cycle doses, a whole silane, H2, O2, O3 and N2O, that is only among the forms in which it lands from the gas. Atoms count as bonded within 1.22 times the sum of their covalent radii plus 0.1 Å, and hollows of different stacking aren't told apart.", "search": "The learned potential PET-MAD began 36 scans and 80 guesses with the bonds half made, and refined the lowest, which it also tried at 24 other places. Another learned potential climbed from 32 copies of the lowest tops. DFT tried 4 of the lowest paths, and a lower one may exist. Moves between sites and conformers are taken to be faster than the step. One calculator jumped between all these structures, which is the likely cause of any warning on its trajectory's energy.", "known_errors": ["Against 15 barriers of small molecules on Ru, Rh, Ir and NiAl, derived from measurements (three are those of functionals that match molecular beams, one of them RPBE), the mean absolute error was 0.41 eV (46% of the mean size) in rev-vdW-DF2, 0.50 (55%) in r²SCAN+rVV10, 0.35 (39%) in optB88-vdW and 0.16 (18%) in RPBE. On average rev-vdW-DF2 put the 7 from the gas 0.56 eV (77%) too low, the 5 splittings on the surface 0.29 eV (31%) too low and the 3 recombinations 0.28 eV (22%) too high. In rev-vdW-DF2, 29 differences between them of over 0.2 eV (0.87 on average) were 58% off, and 86% had the right sign. So rev-vdW-DF2 missed our pass mark (0.2 eV and 25%, with differences under 50% off and 85% right in sign). RPBE met it. Trends between faces are barely tested. No measured case had a halogen, a precursor or a large ligand, or was on Mo or a silicide.", "In all 26 whole reactions that were checked against tabulated enthalpies (of metal halides, carbonyls and RuO₄), all four methods put the way from the gaseous precursor to the film too far uphill, by a mean 1.6 to 1.9 eV a molecule (47% to 57% of the mean size). Their spread doesn't show this error, and how it's shared among the steps is unknown.", "A random 162 steps were searched again on PET-MAD alone, about three times as hard and from another seed. In rev-vdW-DF2 its top was over 0.1 eV lower (about 14% of a typical barrier) in 24, and that much higher in 11. Only 10 of the lower ones were converged saddles that lead to the products, and those were at most 0.5 eV lower.", "As a test of the program alone, VASP made r²SCAN+rVV10 single points on the same structures for 1099 steps of smaller fragments without spin. Its barriers differed from our DFT code's by a mean 0.004 eV (0.6% of their mean size), and by at most 0.03."], "outcome": "On the lowest proposed path DFT couldn't converge this step's saddle, so the barrier is only an estimate, which may be too high or too low. The top is no stationary point: DFT relaxed it with its reacting coordinates held where PET-MAD's path was highest, and with springs on any other bond within the adsorbate that was about to part. ", "reaction_energy_eV": {"rev-vdW-DF2": 0.17, "r²SCAN+rVV10": 0.17, "optB88-vdW": 0.12, "RPBE": -0.03, "range": "0.20 eV, 163% of their mean size (0.05 eV without RPBE)", "signs": "too near zero to tell"}, "in_rev-vdW-DF2": {"apart": {"Al(CH3CH(CH2)CH3)3*": "Al to 1 Al and 1 Cu", "CuI*": "Cu to 5 Al and 1 Cu; I to 1 Al", "Al(CH3CH(CH2)CH3)3I*": "I to 1 Al and 1 Cu", "Cu*": "Cu to 5 Al and 1 Cu"}, "at_the_top": {"bonds_to_the_slab_Å": {"Cu41–Al(s)": [2.39, 2.55, 2.58, 2.6, 2.66], "Cu41–Cu(s)": [2.53], "I42–Al(s)": [2.69], "I42–Cu(s)": [2.8]}, "own_bonds_Å": {"Al1–C2": 2.0, "C2–C5": 1.54, "C5–C7": 1.53, "C5–C11": 1.53, "Al1–C15": 1.99, "C15–C18": 1.54, "C18–C20": 1.53, "C18–C24": 1.53, "Al1–C28": 1.99, "C28–C31": 1.55, "C31–C33": 1.53, "C31–C37": 1.53}, "bader_charge_e": -1.62, "bader_charges_e": {"Al1": 2.21, "C2": -0.69, "C5": 0.09, "C7": 0.02, "C11": 0.02, "C15": -0.69, "C18": 0.08, "C20": 0.02, "C24": 0.02, "C28": -0.69, "C31": 0.08, "C33": 0.02, "C37": 0.02, "Cu41": -0.92, "I42": -0.53}, "work_function_eV": {"clean": 4.58, "with_it": 4.5}, "d_band_centre_of_the_bonded_atoms_when_clean_eV": -3.3, "largest_move_of_a_slab_atom_Å": 0.22}}, "notes": ["Al(CH3CH(CH2)CH3)3* is taken as it lands from the gas, with no full bond from its Al to the slab. A form with one may be much lower, and may be the one in which it lands on another face.", "Whatever has over nine atoms other than H is in a wider cell than the rest. Each energy is taken against its own cell's clean slab."], "run_times": ["a search for a fragment's poses with the learned potential PET-MAD (136 atoms): 2,924 s on 16 vCPUs (AMD EPYC).", "a search for a step's saddles with the learned potential PET-MAD (138 atoms): 6,031 s on 16 vCPUs (AMD EPYC).", "rev-vdW-DF2 search for a saddle and its ends in our DFT code, with the learned potential PET-MAD choosing the steps, 2 runs (138 atoms): 447 to 13,859 s each on 16 vCPUs (AMD EPYC, Intel Xeon).", "rev-vdW-DF2 relaxation of a slab in our DFT code (96 atoms): 142 s on 16 vCPUs (Intel Xeon).", "rev-vdW-DF2 single point on a slab in our DFT code, with a search for lower electronic states, 3 runs (96 to 138 atoms): 43 to 300 s each on 16 vCPUs (AMD EPYC, Intel Xeon).", "r²SCAN+rVV10 single point on a slab in our DFT code, with a search for lower electronic states, 2 runs (96 to 138 atoms): 154 to 231 s each on 16 vCPUs (AMD EPYC, Intel Xeon).", "optB88-vdW single point on a slab in our DFT code, with a search for lower electronic states, 2 runs (96 to 138 atoms): 51 to 74 s each on 16 vCPUs (Intel Xeon).", "RPBE single point on a slab in our DFT code, with a search for lower electronic states, 2 runs (96 to 138 atoms): 25 to 65 s each on 16 vCPUs (AMD EPYC, Intel Xeon).", "searches for saddles and their ends with a learned potential, and not DFT (138 atoms): 14 s on one shared H100.", "rev-vdW-DF2 force constants of an adsorbate by finite differences in our DFT code, 7 runs (138 atoms): 1,002 to 2,557 s each on 16 vCPUs (AMD EPYC, Intel Xeon)."]}